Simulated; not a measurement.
{"material": "Pd₂B on InGaAs₂(001)", "family": "metallic compounds on III–V and II–VI semiconductors", "design": {"semiconductor": "InGaAs2", "face": "(001)", "contact": "Pd2B"}, "name": "Pd₂B on InGaAs₂(001)", "semiconductor": "InGaAs2", "semiconductor_face": "(001)", "contact": "Pd2B", "contact_structure": "relaxed from COD 1511294", "contact_space_group": "Pnnm", "spin": "none, so any magnetic order is left out", "terminating_element": null, "segregated_element": null, "method": "Periodic cells of alternating semiconductor and contact, each with two interfaces and its own orientation of the contact, which takes the strain. The learned potential PET-MAD chose each cell's endings and arrangement. Our DFT code then relaxed all but the semiconductor's middle in r²SCAN (PAW, 480 eV). A barrier joins r²SCAN's Fermi level to the bulk's HSE06 band edges through the electrostatic potential in that middle, with spin–orbit coupling in the valence edge. It and the interface energy are means of the cell's two interfaces. The interface energy is against the bulk semiconductor and the strained contact, whose strain energy is the learned potential's, at the chemical potentials given, which are in the middle of any range that is left free, and against the pure element for any added atoms. That with no reservoir has each cell at the potentials that favour it least, of those that the two crystals allow with the difference between the two mixed elements held as given. A relaxation has settled once its forces are under 0.12 eV/Å and the next step promises under 0.03 eV, or once they are under 0.35 eV/Å and two steps have gained under 0.03 eV.", "check_against_measurements": {"summary": "This method failed its comparison with measurements on such contacts. Against 47 published barriers of cleanly laid contacts on III–V crystals, nearly all pure metals and two on an antimony-covered face, it was 0.30 eV off (root mean square), and 0.19 eV too low on average. The difference between two contacts on one crystal was 0.22 eV off, which is worse than the 0.17 eV of predicting none, though the difference between two semiconductors under one metal did beat that. These compounds, the ordered alloys and interface energies are unchecked. So these values are this method's, and aren't known to be a real contact's.", "properties": {}}, "notes": ["arsenic's chemical potential is against its layers as r²SCAN relaxed them, which lie much further apart than in grey arsenic", "every interface is clean and at 0 K; the search lets the outer 3 to 4 Å of each crystal mix, which for a reactive metal can take up most or all of the contact, as that may be only 11 Å thick", "the search is short and can miss the lowest arrangement, and the barriers have no image lowering or band bending", "the k-mesh is shifted to leave out the zone's centre, so states at a band's very edge aren't sampled; a negative barrier means that the Fermi level lies in the band, and its size is rough", "VASP supplied the band edges' small steps from the k-mesh to the true extrema, and the spin–orbit shift", "the two mixed elements' chemical potentials differ as the energies of formation of InAs and GaAs do, or as nearly as the contact allows", "InGaAs₂ is an ordered crystal, which stands for the alloy with equal parts"], "caution": "Some of these results are doubtful; see the notes after them.", "electron_barrier_eV": 0.06, "hole_barrier_eV": 0.46, "hse06_band_gap_eV": 0.52, "interface_energy_J_per_m2": 0.47, "interface_energy_with_no_reservoir_J_per_m2": 0.93, "values_are": "means over the cells", "cells_without_a_result": 0, "barrier_standard_error_eV": 0.09, "barrier_standard_error_is": "from these cells' scatter", "chemical_potentials_against_the_elements_eV": {"In": -0.36, "Ga": -0.49, "As": -0.36, "Pd": -0.21, "B": -0.43}, "cells": [{"contact_face": "(010)", "contact_strains_percent": [-1.4, -1.6], "area_angstrom2": 86.3, "formula": "As40B24Ga21In26Pd61", "electron_barrier_eV": -0.08, "hole_barrier_eV": 0.6, "interface_energy_J_per_m2": 0.51, "rough_electron_barriers_at_the_semiconductors_upper_and_lower_faces_from_the_field_in_its_middle_eV": [0.0, -0.16], "depth_of_the_deepest_atom_whose_bonding_differs_from_the_bulks_angstrom": 3.4, "k_mesh": [4, 4, 1], "largest_force_eV_per_angstrom": 0.045, "relaxation_settled": true, "thickest_mixed_layer_angstrom": 0.8, "contact_atoms": 85, "contact_atoms_over_3.6_angstrom_from_the_semiconductors": 54, "structure_from_the_learned_potential": {"lattice_angstrom": [[4.154, 8.308, 0.0], [-8.308, 4.154, 0.0], [-1.926, 2.42, 38.427]], "species": ["Pd", "Pd", "Pd", "Pd", "Pd", "Pd", "B", "B", "B", "B", "B", "B", "Pd", "Pd", "Pd", "Pd", "Pd", "Pd", "Pd", "Pd", "Pd", "Pd", "Pd", "Pd", "In", "In", "In", "In", "In", "Ga", "Pd", "As", "As", "As", "As", "As", "Ga", "Ga", "Ga", "Ga", "Ga", "As", "As", "As", "As", "As", "In", "In", "In", "In", "In", "As", "As", "As", "As", "As", "Ga", "Ga", "Ga", "Ga", "Ga", "As", "As", "As", "As", "As", "In", "In", "In", "In", "In", "As", "As", "As", "As", "As", "Ga", "Ga", "Ga", "Ga", "Ga", "As", "As", "As", "As", "As", "In", "In", "In", "In", "In", "As", "As", "As", "As", "As", "Ga", "Ga", "Ga", "Ga", "Ga", "As", "As", "As", "As", "As", "In", "In", "In", "In", "In", "In", "Pd", "Pd", "Pd", "Pd", "Pd", "Pd", "Pd", "Pd", "Pd", "Pd", "Pd", "Pd", "B", "B", "B", "B", "B", "B", "Pd", "Pd", "Pd", "Pd", "Pd", "Pd", "Pd", "Pd", "Pd", "Pd", "Pd", "Pd", "B", "B", "B", "B", "B", "B", "Pd", "Pd", "Pd", "Pd", "Pd", "Pd", "Pd", "Pd", "Pd", "Pd", "Pd", "Pd", "B", "B", "B", "B", "B", "B", "Pd", "Pd", "Pd", "Pd", "Pd", "Pd"], "cartesian_positions_angstrom": [[0.49, 8.456, -14.577], [-1.611, 4.371, -14.547], [3.287, 7.083, -14.468], [-4.323, 5.739, -14.518], [-2.297, 9.882, -14.487], [1.255, 3.015, -14.412], [-0.681, 2.638, -13.71], [-6.242, 5.353, -13.679], [-1.396, 8.179, -13.656], [1.365, 6.724, -13.639], [-3.502, 4.041, -13.621], [-4.204, 9.501, -13.56], [-2.638, 2.241, -13.1], [-0.559, 6.396, -12.958], [0.183, 0.938, -12.833], [-5.402, 3.602, -12.888], [-3.249, 7.875, -12.73], [2.213, 5.091, -12.617], [1.894, 8.013, -12.112], [-0.399, 3.776, -12.032], [-5.453, 6.348, -12.027], [-0.748, 9.152, -11.948], [-3.66, 10.635, -11.856], [-3.008, 4.75, -11.68], [-1.66, 6.806, -10.514], [-6.762, 4.49, -10.497], [-2.181, 2.132, -10.505], [2.329, 6.487, -10.098], [1.541, 3.604, -10.213], [-2.14, 9.855, -10.0], [-4.088, 8.03, -9.802], [-4.246, 5.55, -9.629], [-0.124, 2.068, -8.715], [-0.04, 10.221, -8.758], [-3.976, 10.519, -8.445], [0.088, 6.22, -8.631], [-4.171, 4.073, -7.497], [-4.156, 8.335, -7.302], [0.043, 0.187, -7.115], [-0.054, 4.139, -7.256], [0.017, 8.262, -7.267], [-6.134, 4.183, -5.938], [2.071, 4.131, -5.949], [2.074, 8.316, -5.894], [-2.158, 4.161, -5.975], [-2.08, 8.281, -5.932], [-2.077, 10.385, -4.323], [-6.231, 6.231, -4.323], [2.077, 6.231, -4.323], [-2.077, 2.077, -4.323], [-2.077, 6.231, -4.323], [-4.154, 2.077, -2.726], [-4.154, 6.231, -2.726], [-4.154, 10.385, -2.726], [0.0, 2.077, -2.726], [0.0, 6.231, -2.726], [-4.154, 4.154, -1.363], [-4.154, 8.308, -1.363], [0.0, 0.0, -1.363], [0.0, 4.154, -1.363], [0.0, 8.308, -1.363], [-6.231, 4.154, 0.0], [2.077, 4.154, 0.0], [2.077, 8.308, 0.0], [-2.077, 4.154, 0.0], [-2.077, 8.308, 0.0], [-2.077, 10.385, 1.597], [-6.231, 6.231, 1.597], [2.077, 6.231, 1.597], [-2.077, 2.077, 1.597], [-2.077, 6.231, 1.597], [-4.154, 2.077, 3.195], [-4.154, 6.231, 3.195], [-4.154, 10.385, 3.195], [0.0, 2.077, 3.195], [0.0, 6.231, 3.195], [-4.154, 4.154, 4.557], [-4.154, 8.308, 4.557], [0.0, 0.0, 4.557], [0.0, 4.154, 4.557], [0.0, 8.308, 4.557], [-6.224, 4.171, 5.925], [2.077, 4.156, 5.935], [2.069, 8.28, 5.927], [-2.082, 4.146, 5.927], [-2.071, 8.3, 5.926], [-2.064, 10.396, 7.494], [-2.106, 2.052, 7.501], [-2.075, 6.222, 7.519], [-6.198, 6.241, 7.54], [2.039, 6.22, 7.555], [-0.017, 2.064, 9.077], [-4.137, 10.375, 9.092], [-0.012, 10.384, 9.137], [-4.119, 6.265, 9.161], [-0.039, 6.19, 9.18], [-8.286, 4.148, 10.392], [-0.127, 8.303, 10.497], [-4.058, 4.167, 10.485], [-4.102, 8.369, 10.524], [-0.055, 4.06, 10.514], [2.037, 8.204, 11.778], [-6.225, 8.251, 11.802], [-6.19, 4.244, 11.831], [-2.063, 4.026, 12.013], [-2.112, 8.377, 12.053], [1.539, 6.079, 13.387], [-5.587, 6.356, 13.488], [-2.699, 1.796, 13.546], [-2.051, 6.157, 13.615], [-1.552, 10.647, 13.624], [4.12, 8.277, 13.852], [-2.556, 8.568, 14.96], [0.128, 7.543, 15.108], [-4.337, 4.666, 15.146], [-4.931, 10.203, 15.278], [-1.661, 3.45, 15.297], [0.78, 2.086, 15.318], [0.737, 4.838, 15.842], [-0.009, 10.24, 15.94], [-4.928, 7.386, 16.048], [-2.726, 11.605, 16.075], [2.644, 8.822, 16.104], [-2.13, 6.029, 16.272], [-3.001, 7.834, 16.835], [-2.28, 2.293, 16.852], [-5.768, 9.113, 16.841], [-0.176, 6.454, 16.83], [-5.008, 3.669, 16.861], [-7.861, 4.989, 16.902], [-1.068, 8.201, 17.674], [-5.938, 5.354, 17.718], [1.708, 6.732, 17.703], [-3.851, 9.5, 17.752], [-3.168, 3.949, 17.792], [-0.393, 2.599, 17.796], [1.34, 9.525, 18.686], [-0.694, 5.394, 18.695], [-1.413, 10.915, 18.689], [-3.509, 6.778, 18.704], [-4.193, 12.298, 18.712], [-6.28, 8.144, 18.683], [-0.554, 9.184, 19.495], [-2.6, 5.078, 19.521], [-3.314, 10.576, 19.513], [-5.408, 6.419, 19.5], [2.198, 7.794, 19.496], [0.139, 3.671, 19.54], [-1.766, 3.32, 20.341], [0.312, 7.467, 20.343], [-4.519, 4.703, 20.321], [-2.451, 8.843, 20.312], [-7.302, 6.087, 20.344], [-5.23, 10.23, 20.318], [-0.037, 10.228, 21.314], [-2.098, 6.09, 21.338], [-2.794, 11.616, 21.311], [-4.879, 7.475, 21.304], [2.727, 8.821, 21.324], [0.66, 4.711, 21.335], [-2.294, 2.224, 22.14], [-0.198, 6.422, 22.168], [-5.035, 3.683, 22.125], [-2.973, 7.841, 22.126], [-7.839, 5.018, 22.142], [-5.744, 9.21, 22.128], [-3.109, 3.985, 22.914], [-1.062, 8.143, 22.955], [-5.94, 5.397, 22.913], [-3.857, 9.565, 22.929], [-0.386, 2.619, 22.924], [1.697, 6.763, 23.01]]}, "structure_relaxed_in_r2scan": {"lattice_angstrom": [[4.154, 8.308, 0.0], [-8.308, 4.154, 0.0], [-1.923, 2.419, 38.416]], "species": ["Pd", "Pd", "Pd", "Pd", "Pd", "Pd", "B", "B", "B", "B", "B", "B", "Pd", "Pd", "Pd", "Pd", "Pd", "Pd", "Pd", "Pd", "Pd", "Pd", "Pd", "Pd", "In", "In", "In", "In", "In", "Ga", "Pd", "As", "As", "As", "As", "As", "Ga", "Ga", "Ga", "Ga", "Ga", "As", "As", "As", "As", "As", "In", "In", "In", "In", "In", "As", "As", "As", "As", "As", "Ga", "Ga", "Ga", "Ga", "Ga", "As", "As", "As", "As", "As", "In", "In", "In", "In", "In", "As", "As", "As", "As", "As", "Ga", "Ga", "Ga", "Ga", "Ga", "As", "As", "As", "As", "As", "In", "In", "In", "In", "In", "As", "As", "As", "As", "As", "Ga", "Ga", "Ga", "Ga", "Ga", "As", "As", "As", "As", "As", "In", "In", "In", "In", "In", "In", "Pd", "Pd", "Pd", "Pd", "Pd", "Pd", "Pd", "Pd", "Pd", "Pd", "Pd", "Pd", "B", "B", "B", "B", "B", "B", "Pd", "Pd", "Pd", "Pd", "Pd", "Pd", "Pd", "Pd", "Pd", "Pd", "Pd", "Pd", "B", "B", "B", "B", "B", "B", "Pd", "Pd", "Pd", "Pd", "Pd", "Pd", "Pd", "Pd", "Pd", "Pd", "Pd", "Pd", "B", "B", "B", "B", "B", "B", "Pd", "Pd", "Pd", "Pd", "Pd", "Pd"], "cartesian_positions_angstrom": [[0.486, 8.463, -14.584], [-1.606, 4.354, -14.566], [3.294, 7.083, -14.462], [-4.327, 5.721, -14.564], [-2.306, 9.878, -14.503], [1.221, 3.005, -14.426], [-0.699, 2.627, -13.675], [-6.244, 5.365, -13.703], [-1.39, 8.184, -13.67], [1.356, 6.728, -13.645], [-3.475, 4.077, -13.621], [-4.197, 9.5, -13.545], [-2.661, 2.267, -13.06], [-0.573, 6.387, -12.983], [0.197, 0.949, -12.799], [-5.401, 3.603, -12.914], [-3.225, 7.865, -12.736], [2.207, 5.09, -12.634], [1.899, 8.031, -12.148], [-0.448, 3.801, -12.022], [-5.427, 6.378, -12.096], [-0.746, 9.154, -11.96], [-3.654, 10.653, -11.874], [-3.073, 4.767, -11.674], [-1.658, 6.781, -10.538], [-6.621, 4.493, -10.529], [-2.197, 2.141, -10.466], [2.343, 6.491, -10.13], [1.551, 3.587, -10.283], [-2.136, 9.877, -10.006], [-4.095, 8.053, -9.782], [-4.185, 5.591, -9.508], [-0.109, 2.102, -8.718], [-0.053, 10.237, -8.711], [-3.972, 10.485, -8.427], [0.1, 6.231, -8.632], [-4.171, 4.095, -7.465], [-4.173, 8.308, -7.292], [0.05, 0.186, -7.147], [-0.068, 4.152, -7.262], [0.016, 8.259, -7.259], [-6.146, 4.175, -5.926], [2.053, 4.131, -5.941], [2.082, 8.315, -5.897], [-2.152, 4.159, -5.951], [-2.09, 8.279, -5.928], [-2.077, 10.385, -4.323], [-6.231, 6.231, -4.323], [2.077, 6.231, -4.323], [-2.077, 2.077, -4.323], [-2.077, 6.231, -4.323], [-4.154, 2.077, -2.726], [-4.154, 6.231, -2.726], [-4.154, 10.385, -2.726], [0.0, 2.077, -2.726], [0.0, 6.231, -2.726], [-4.154, 4.154, -1.363], [-4.154, 8.308, -1.363], [0.0, 0.0, -1.363], [0.0, 4.154, -1.363], [0.0, 8.308, -1.363], [-6.231, 4.154, 0.0], [2.077, 4.154, 0.0], [2.077, 8.308, 0.0], [-2.077, 4.154, 0.0], [-2.077, 8.308, 0.0], [-2.077, 10.385, 1.597], [-6.231, 6.231, 1.597], [2.077, 6.231, 1.597], [-2.077, 2.077, 1.597], [-2.077, 6.231, 1.597], [-4.154, 2.077, 3.195], [-4.154, 6.231, 3.195], [-4.154, 10.385, 3.195], [0.0, 2.077, 3.195], [0.0, 6.231, 3.195], [-4.154, 4.154, 4.557], [-4.154, 8.308, 4.557], [0.0, 0.0, 4.557], [0.0, 4.154, 4.557], [0.0, 8.308, 4.557], [-6.226, 4.168, 5.915], [2.075, 4.155, 5.926], [2.069, 8.281, 5.918], [-2.084, 4.145, 5.92], [-2.074, 8.298, 5.918], [-2.068, 10.392, 7.496], [-2.114, 2.051, 7.504], [-2.081, 6.219, 7.527], [-6.196, 6.236, 7.535], [2.033, 6.219, 7.553], [-0.016, 2.054, 9.065], [-4.146, 10.372, 9.083], [-0.022, 10.369, 9.13], [-4.131, 6.264, 9.159], [-0.042, 6.181, 9.172], [-8.305, 4.141, 10.404], [-0.127, 8.288, 10.51], [-4.074, 4.154, 10.477], [-4.105, 8.371, 10.536], [-0.054, 4.049, 10.509], [2.027, 8.198, 11.782], [-6.236, 8.257, 11.782], [-6.208, 4.246, 11.828], [-2.08, 4.015, 11.964], [-2.113, 8.36, 12.042], [1.535, 6.063, 13.416], [-5.576, 6.372, 13.494], [-2.622, 1.808, 13.559], [-2.121, 6.122, 13.609], [-1.571, 10.637, 13.619], [4.143, 8.288, 13.886], [-2.545, 8.58, 14.986], [0.125, 7.555, 15.108], [-4.345, 4.726, 15.196], [-4.928, 10.227, 15.308], [-1.64, 3.482, 15.321], [0.775, 2.132, 15.327], [0.732, 4.864, 15.887], [0.004, 10.261, 15.892], [-4.904, 7.405, 16.038], [-2.71, 11.589, 16.076], [2.639, 8.847, 16.099], [-2.118, 6.048, 16.259], [-2.983, 7.847, 16.847], [-2.286, 2.306, 16.861], [-5.766, 9.118, 16.855], [-0.173, 6.488, 16.832], [-4.996, 3.655, 16.863], [-7.838, 4.997, 16.878], [-1.069, 8.218, 17.689], [-5.928, 5.356, 17.704], [1.717, 6.749, 17.703], [-3.865, 9.479, 17.778], [-3.165, 3.957, 17.788], [-0.4, 2.581, 17.814], [1.337, 9.526, 18.674], [-0.691, 5.378, 18.671], [-1.406, 10.906, 18.664], [-3.502, 6.772, 18.694], [-4.195, 12.27, 18.657], [-6.293, 8.132, 18.66], [-0.543, 9.192, 19.503], [-2.593, 5.079, 19.521], [-3.3, 10.582, 19.509], [-5.404, 6.416, 19.486], [2.207, 7.802, 19.491], [0.143, 3.665, 19.544], [-1.76, 3.333, 20.353], [0.322, 7.468, 20.349], [-4.509, 4.714, 20.327], [-2.436, 8.859, 20.33], [-7.292, 6.079, 20.338], [-5.222, 10.246, 20.317], [-0.024, 10.244, 21.305], [-2.086, 6.078, 21.328], [-2.783, 11.636, 21.287], [-4.872, 7.483, 21.272], [2.734, 8.831, 21.299], [0.669, 4.723, 21.32], [-2.29, 2.227, 22.144], [-0.189, 6.427, 22.169], [-5.033, 3.689, 22.114], [-2.974, 7.82, 22.105], [-7.833, 5.023, 22.125], [-5.734, 9.217, 22.103], [-3.124, 3.969, 22.953], [-1.065, 8.15, 22.941], [-5.941, 5.391, 22.93], [-3.852, 9.556, 22.916], [-0.386, 2.616, 22.917], [1.694, 6.748, 23.039]]}}, {"contact_face": "(110)", "contact_strains_percent": [4.4, -5.8], "area_angstrom2": 86.3, "formula": "As39B24Ga20In20Pd66", "electron_barrier_eV": 0.23, "hole_barrier_eV": 0.29, "interface_energy_J_per_m2": 0.38, "rough_electron_barriers_at_the_semiconductors_upper_and_lower_faces_from_the_field_in_its_middle_eV": [0.45, 0.02], "depth_of_the_deepest_atom_whose_bonding_differs_from_the_bulks_angstrom": 4.3, "k_mesh": [4, 4, 1], "largest_force_eV_per_angstrom": 0.056, "relaxation_settled": true, "thickest_mixed_layer_angstrom": 2.3, "contact_atoms": 90, "contact_atoms_over_3.6_angstrom_from_the_semiconductors": 46, "structure_from_the_learned_potential": {"lattice_angstrom": [[4.154, 8.308, 0.0], [-8.308, 4.154, 0.0], [2.188, 3.359, 36.294]], "species": ["B", "B", "B", "B", "B", "B", "B", "B", "Pd", "Pd", "Pd", "Pd", "Pd", "Pd", "Pd", "Pd", "Pd", "Pd", "Pd", "Pd", "As", "As", "Pd", "Pd", "As", "As", "Pd", "Pd", "As", "In", "Pd", "Pd", "In", "In", "In", "In", "As", "As", "As", "As", "As", "Ga", "Ga", "Ga", "Ga", "Ga", "As", "As", "As", "As", "As", "In", "In", "In", "In", "In", "As", "As", "As", "As", "As", "Ga", "Ga", "Ga", "Ga", "Ga", "As", "As", "As", "As", "As", "In", "In", "In", "In", "In", "As", "As", "As", "As", "As", "Ga", "Ga", "Ga", "Ga", "Ga", "As", "As", "As", "As", "As", "In", "In", "In", "In", "In", "As", "As", "Pd", "As", "Pd", "Pd", "Pd", "Ga", "Ga", "Ga", "Ga", "As", "Ga", "Pd", "Pd", "Pd", "Pd", "Pd", "Pd", "Pd", "Pd", "Pd", "Pd", "Pd", "Pd", "B", "B", "B", "B", "B", "B", "B", "B", "Pd", "Pd", "Pd", "Pd", "Pd", "Pd", "Pd", "Pd", "Pd", "Pd", "Pd", "Pd", "Pd", "Pd", "Pd", "Pd", "B", "B", "B", "B", "B", "B", "B", "B", "Pd", "Pd", "Pd", "Pd", "Pd", "Pd", "Pd", "Pd", "Pd", "Pd", "Pd", "Pd", "Pd", "Pd", "Pd", "Pd"], "cartesian_positions_angstrom": [[-0.778, 9.316, -15.647], [-3.295, 11.81, -15.779], [-3.812, 8.065, -15.606], [1.36, 3.007, -15.57], [-1.255, 5.538, -15.767], [-1.714, 1.837, -15.461], [1.879, 6.614, -15.735], [-4.334, 4.486, -15.731], [-5.768, 8.879, -15.282], [-2.77, 9.891, -15.262], [-3.648, 2.635, -15.101], [-0.624, 3.673, -15.059], [-2.922, 5.386, -14.478], [3.344, 7.525, -14.456], [0.222, 6.271, -14.37], [-5.971, 4.199, -14.348], [-0.751, 8.798, -13.589], [-3.835, 7.804, -13.484], [-6.672, 6.772, -13.467], [-1.548, 1.68, -13.258], [1.368, 7.962, -12.657], [0.183, 4.448, -12.66], [2.372, 5.671, -12.606], [-3.139, 10.604, -12.53], [-7.713, 4.78, -12.314], [-4.481, 5.303, -12.352], [-4.494, 2.88, -12.304], [-2.131, 4.28, -12.077], [-2.267, 8.444, -11.664], [-5.101, 8.055, -10.922], [0.175, 8.877, -10.768], [-6.162, 5.651, -10.436], [-1.936, 2.308, -10.345], [-2.023, 6.076, -10.172], [2.047, 6.756, -10.125], [-2.026, 11.116, -10.114], [0.227, 2.003, -8.849], [-4.286, 6.198, -8.764], [-4.082, 2.058, -8.617], [-4.132, 10.479, -8.62], [0.018, 6.212, -8.569], [-4.141, 4.188, -7.25], [-4.199, 8.291, -7.329], [-0.014, 0.08, -7.279], [0.08, 4.035, -7.357], [-0.041, 8.3, -7.22], [-6.232, 4.157, -5.917], [2.084, 4.148, -5.923], [2.072, 8.322, -5.913], [-2.021, 4.144, -5.961], [-2.134, 8.305, -5.931], [-2.077, 10.385, -4.323], [-6.231, 6.231, -4.323], [2.077, 6.231, -4.323], [-2.077, 2.077, -4.323], [-2.077, 6.231, -4.323], [-4.154, 2.077, -2.726], [-4.154, 6.231, -2.726], [-4.154, 10.385, -2.726], [0.0, 2.077, -2.726], [0.0, 6.231, -2.726], [-4.154, 4.154, -1.363], [-4.154, 8.308, -1.363], [0.0, 0.0, -1.363], [0.0, 4.154, -1.363], [0.0, 8.308, -1.363], [-6.231, 4.154, 0.0], [2.077, 4.154, 0.0], [2.077, 8.308, 0.0], [-2.077, 4.154, 0.0], [-2.077, 8.308, 0.0], [-2.077, 10.385, 1.597], [-6.231, 6.231, 1.597], [2.077, 6.231, 1.597], [-2.077, 2.077, 1.597], [-2.077, 6.231, 1.597], [-4.154, 2.077, 3.195], [-4.154, 6.231, 3.195], [-4.154, 10.385, 3.195], [0.0, 2.077, 3.195], [0.0, 6.231, 3.195], [-4.154, 4.154, 4.557], [-4.154, 8.308, 4.557], [0.0, 0.0, 4.557], [0.0, 4.154, 4.557], [0.0, 8.308, 4.557], [-6.232, 4.09, 5.963], [2.108, 4.156, 5.861], [2.033, 8.36, 5.946], [-2.105, 4.067, 5.977], [-2.067, 8.303, 5.923], [2.666, 6.244, 7.373], [-5.723, 6.252, 7.426], [-2.047, 6.182, 7.483], [-2.773, 10.271, 7.556], [-2.394, 2.039, 7.696], [0.115, 1.868, 8.641], [0.469, 5.832, 8.931], [-3.865, 7.045, 9.218], [-5.079, 2.886, 9.338], [1.553, 3.559, 9.823], [-3.143, 1.95, 10.325], [-2.331, 9.288, 10.242], [1.295, 7.76, 10.401], [-8.028, 4.498, 10.48], [-1.694, 6.795, 10.445], [-5.096, 5.457, 10.524], [-4.769, 8.919, 10.569], [-0.841, 3.16, 10.752], [0.179, 5.548, 11.52], [-2.795, 4.679, 11.474], [-6.045, 3.479, 11.574], [3.306, 6.85, 11.645], [-3.706, 7.283, 12.178], [-0.517, 8.37, 12.218], [-6.912, 6.203, 12.286], [-1.489, 1.06, 12.35], [-5.92, 8.805, 13.137], [-3.814, 2.598, 13.167], [-2.884, 9.806, 13.262], [-0.777, 3.6, 13.34], [-2.159, 7.948, 13.575], [0.949, 9.007, 13.635], [-5.314, 6.897, 13.58], [-2.74, 4.383, 13.574], [0.428, 5.31, 13.646], [-0.101, 1.719, 13.83], [-5.789, 3.152, 13.681], [-4.812, 10.557, 13.742], [-7.748, 3.955, 14.03], [1.53, 7.078, 14.021], [-4.715, 4.992, 13.965], [-1.532, 6.08, 13.96], [-1.802, 1.461, 15.062], [-0.717, 8.766, 14.961], [-6.9, 6.718, 15.017], [-3.83, 7.656, 14.948], [-2.606, 4.046, 15.738], [-5.717, 2.957, 15.799], [0.513, 5.055, 15.797], [-4.696, 10.209, 15.817], [-1.75, 6.695, 16.711], [-4.88, 5.646, 16.722], [1.321, 7.702, 16.759], [-7.984, 4.615, 16.726], [-1.13, 4.8, 17.148], [-4.24, 3.757, 17.137], [1.957, 5.824, 17.221], [-3.218, 11.035, 17.18], [-3.722, 7.379, 17.076], [-6.844, 6.367, 17.117], [-0.633, 8.458, 17.082], [-1.651, 1.117, 17.143], [-0.512, 2.888, 17.502], [0.544, 10.164, 17.502], [-5.671, 8.081, 17.534], [-2.595, 9.119, 17.499], [-2.776, 4.544, 18.482], [-5.885, 3.491, 18.52], [0.335, 5.521, 18.581], [-4.865, 10.796, 18.534], [-3.593, 7.05, 19.226], [-6.749, 6.036, 19.201], [-0.511, 8.076, 19.183], [2.602, 9.149, 19.234], [-2.846, 9.763, 20.225], [-5.876, 8.809, 20.259], [-3.801, 2.546, 20.216], [-0.796, 3.565, 20.27]]}, "structure_relaxed_in_r2scan": {"lattice_angstrom": [[4.154, 8.308, 0.0], [-8.308, 4.154, 0.0], [2.203, 3.293, 36.319]], "species": ["B", "B", "B", "B", "B", "B", "B", "B", "Pd", "Pd", "Pd", "Pd", "Pd", "Pd", "Pd", "Pd", "Pd", "Pd", "Pd", "Pd", "As", "As", "Pd", "Pd", "As", "As", "Pd", "Pd", "As", "In", "Pd", "Pd", "In", "In", "In", "In", "As", "As", "As", "As", "As", "Ga", "Ga", "Ga", "Ga", "Ga", "As", "As", "As", "As", "As", "In", "In", "In", "In", "In", "As", "As", "As", "As", "As", "Ga", "Ga", "Ga", "Ga", "Ga", "As", "As", "As", "As", "As", "In", "In", "In", "In", "In", "As", "As", "As", "As", "As", "Ga", "Ga", "Ga", "Ga", "Ga", "As", "As", "As", "As", "As", "In", "In", "In", "In", "In", "As", "As", "Pd", "As", "Pd", "Pd", "Pd", "Ga", "Ga", "Ga", "Ga", "As", "Ga", "Pd", "Pd", "Pd", "Pd", "Pd", "Pd", "Pd", "Pd", "Pd", "Pd", "Pd", "Pd", "B", "B", "B", "B", "B", "B", "B", "B", "Pd", "Pd", "Pd", "Pd", "Pd", "Pd", "Pd", "Pd", "Pd", "Pd", "Pd", "Pd", "Pd", "Pd", "Pd", "Pd", "B", "B", "B", "B", "B", "B", "B", "B", "Pd", "Pd", "Pd", "Pd", "Pd", "Pd", "Pd", "Pd", "Pd", "Pd", "Pd", "Pd", "Pd", "Pd", "Pd", "Pd"], "cartesian_positions_angstrom": [[-0.761, 9.254, -15.658], [-3.302, 11.833, -15.767], [-3.837, 8.158, -15.63], [1.393, 2.956, -15.55], [-1.264, 5.549, -15.754], [-1.74, 1.905, -15.477], [1.866, 6.632, -15.726], [-4.342, 4.488, -15.756], [-5.808, 8.888, -15.321], [-2.728, 9.922, -15.332], [-3.689, 2.634, -15.139], [-0.583, 3.697, -15.11], [-2.931, 5.359, -14.453], [3.371, 7.494, -14.448], [0.186, 6.28, -14.366], [-5.95, 4.186, -14.384], [-0.758, 8.822, -13.593], [-3.835, 7.846, -13.551], [-6.642, 6.725, -13.433], [-1.494, 1.744, -13.313], [1.404, 8.021, -12.666], [0.193, 4.409, -12.673], [2.333, 5.663, -12.622], [-3.103, 10.609, -12.556], [-7.735, 4.731, -12.284], [-4.515, 5.305, -12.351], [-4.478, 2.89, -12.272], [-2.117, 4.3, -12.093], [-2.284, 8.412, -11.67], [-5.082, 8.042, -10.954], [0.126, 8.89, -10.776], [-6.161, 5.642, -10.412], [-1.946, 2.312, -10.371], [-2.043, 6.07, -10.162], [2.03, 6.745, -10.164], [-2.032, 11.072, -10.117], [0.216, 1.982, -8.838], [-4.301, 6.204, -8.737], [-4.072, 2.043, -8.606], [-4.148, 10.469, -8.616], [0.017, 6.208, -8.561], [-4.147, 4.184, -7.254], [-4.196, 8.293, -7.322], [-0.021, 0.064, -7.269], [0.075, 4.023, -7.36], [-0.048, 8.295, -7.213], [-6.236, 4.155, -5.917], [2.079, 4.15, -5.92], [2.06, 8.32, -5.907], [-2.024, 4.142, -5.963], [-2.138, 8.306, -5.923], [-2.077, 10.385, -4.323], [-6.231, 6.231, -4.323], [2.077, 6.231, -4.323], [-2.077, 2.077, -4.323], [-2.077, 6.231, -4.323], [-4.154, 2.077, -2.726], [-4.154, 6.231, -2.726], [-4.154, 10.385, -2.726], [0.0, 2.077, -2.726], [0.0, 6.231, -2.726], [-4.154, 4.154, -1.363], [-4.154, 8.308, -1.363], [0.0, 0.0, -1.363], [0.0, 4.154, -1.363], [0.0, 8.308, -1.363], [-6.231, 4.154, 0.0], [2.077, 4.154, 0.0], [2.077, 8.308, 0.0], [-2.077, 4.154, 0.0], [-2.077, 8.308, 0.0], [-2.077, 10.385, 1.597], [-6.231, 6.231, 1.597], [2.077, 6.231, 1.597], [-2.077, 2.077, 1.597], [-2.077, 6.231, 1.597], [-4.154, 2.077, 3.195], [-4.154, 6.231, 3.195], [-4.154, 10.385, 3.195], [0.0, 2.077, 3.195], [0.0, 6.231, 3.195], [-4.154, 4.154, 4.557], [-4.154, 8.308, 4.557], [0.0, 0.0, 4.557], [0.0, 4.154, 4.557], [0.0, 8.308, 4.557], [-6.223, 4.085, 5.948], [2.098, 4.131, 5.853], [2.035, 8.351, 5.927], [-2.1, 4.071, 5.974], [-2.063, 8.293, 5.906], [2.665, 6.229, 7.349], [-5.731, 6.23, 7.448], [-2.049, 6.186, 7.503], [-2.788, 10.265, 7.527], [-2.413, 2.034, 7.689], [0.102, 1.874, 8.608], [0.479, 5.87, 8.938], [-3.873, 7.061, 9.23], [-5.102, 2.838, 9.317], [1.537, 3.604, 9.814], [-3.145, 1.962, 10.318], [-2.34, 9.271, 10.252], [1.306, 7.776, 10.434], [-8.012, 4.556, 10.486], [-1.7, 6.785, 10.44], [-5.056, 5.494, 10.59], [-4.811, 8.93, 10.594], [-0.812, 3.138, 10.798], [0.18, 5.537, 11.517], [-2.77, 4.661, 11.499], [-6.016, 3.508, 11.566], [3.339, 6.891, 11.633], [-3.678, 7.309, 12.179], [-0.514, 8.376, 12.241], [-6.941, 6.224, 12.273], [-1.537, 1.076, 12.349], [-5.924, 8.826, 13.117], [-3.85, 2.603, 13.224], [-2.844, 9.841, 13.312], [-0.763, 3.62, 13.381], [-2.155, 7.976, 13.618], [0.926, 9.02, 13.691], [-5.33, 6.938, 13.6], [-2.734, 4.367, 13.585], [0.412, 5.358, 13.642], [-0.119, 1.736, 13.821], [-5.81, 3.245, 13.68], [-4.805, 10.556, 13.733], [-7.778, 3.985, 14.033], [1.538, 7.092, 14.012], [-4.7, 5.041, 13.951], [-1.558, 6.092, 13.958], [-1.791, 1.468, 15.08], [-0.716, 8.738, 15.006], [-6.911, 6.698, 15.03], [-3.84, 7.669, 14.954], [-2.623, 4.062, 15.749], [-5.735, 2.99, 15.788], [0.499, 5.102, 15.791], [-4.706, 10.255, 15.825], [-1.768, 6.684, 16.759], [-4.879, 5.644, 16.76], [1.347, 7.712, 16.8], [-8.001, 4.605, 16.777], [-1.129, 4.801, 17.15], [-4.244, 3.759, 17.14], [1.956, 5.831, 17.233], [-3.221, 11.036, 17.205], [-3.736, 7.396, 17.073], [-6.844, 6.352, 17.126], [-0.618, 8.42, 17.11], [-1.662, 1.144, 17.164], [-0.51, 2.898, 17.48], [0.523, 10.166, 17.486], [-5.692, 8.085, 17.487], [-2.583, 9.129, 17.461], [-2.773, 4.52, 18.514], [-5.881, 3.48, 18.531], [0.338, 5.497, 18.586], [-4.852, 10.748, 18.58], [-3.622, 7.077, 19.206], [-6.757, 6.03, 19.212], [-0.508, 8.065, 19.202], [2.593, 9.144, 19.236], [-2.785, 9.726, 20.238], [-5.902, 8.746, 20.267], [-3.827, 2.474, 20.232], [-0.753, 3.524, 20.295]]}}, {"contact_face": "(010)", "contact_strains_percent": [3.9, -6.7], "area_angstrom2": 86.3, "formula": "As40B30Ga20In26Pd75", "electron_barrier_eV": 0.02, "hole_barrier_eV": 0.5, "interface_energy_J_per_m2": 0.51, "depth_of_the_deepest_atom_whose_bonding_differs_from_the_bulks_angstrom": 4.5, "k_mesh": [6, 2, 1], "largest_force_eV_per_angstrom": 0.061, "relaxation_settled": true, "thickest_mixed_layer_angstrom": 0.8, "contact_atoms": 105, "contact_atoms_over_3.6_angstrom_from_the_semiconductors": 78, "structure_from_the_learned_potential": {"lattice_angstrom": [[4.154, 4.154, 0.0], [-12.462, 8.308, 0.0], [-4.708, 4.781, 41.229]], "species": ["Pd", "Pd", "Pd", "Pd", "Pd", "Pd", "B", "B", "B", "B", "B", "B", "Pd", "Pd", "Pd", "Pd", "Pd", "Pd", "Pd", "Pd", "Pd", "Pd", "Pd", "Pd", "In", "In", "In", "In", "In", "In", "Pd", "As", "As", "As", "As", "As", "Ga", "Ga", "Ga", "Ga", "Ga", "As", "As", "As", "As", "As", "In", "In", "In", "In", "In", "As", "As", "As", "As", "As", "Ga", "Ga", "Ga", "Ga", "Ga", "As", "As", "As", "As", "As", "In", "In", "In", "In", "In", "As", "As", "As", "As", "As", "Ga", "Ga", "Ga", "Ga", "Ga", "As", "As", "As", "As", "As", "In", "In", "In", "In", "In", "As", "As", "As", "As", "As", "Ga", "Ga", "Ga", "Ga", "Ga", "As", "As", "As", "As", "As", "In", "Pd", "In", "In", "In", "Pd", "In", "Pd", "Pd", "Pd", "Pd", "Pd", "Pd", "Pd", "Pd", "Pd", "Pd", "Pd", "Pd", "B", "B", "B", "B", "B", "B", "Pd", "Pd", "Pd", "Pd", "Pd", "Pd", "Pd", "Pd", "Pd", "Pd", "Pd", "Pd", "B", "B", "B", "B", "B", "B", "Pd", "Pd", "Pd", "Pd", "Pd", "Pd", "Pd", "Pd", "Pd", "Pd", "Pd", "Pd", "B", "B", "B", "B", "B", "B", "Pd", "Pd", "Pd", "Pd", "Pd", "Pd", "Pd", "Pd", "Pd", "Pd", "Pd", "Pd", "B", "B", "B", "B", "B", "B", "Pd", "Pd", "Pd", "Pd", "Pd", "Pd"], "cartesian_positions_angstrom": [[-2.3, 2.241, -14.723], [-0.198, 4.283, -14.753], [-3.692, 7.864, -14.745], [-7.119, 11.262, -14.654], [-5.768, 5.788, -14.725], [-9.195, 9.177, -14.665], [-3.83, 5.916, -13.94], [-5.892, 3.841, -13.948], [-0.37, 2.326, -13.852], [-7.28, 9.332, -13.768], [-9.308, 7.241, -13.768], [1.725, 4.472, -13.832], [-3.964, 3.987, -13.146], [-1.881, 6.064, -13.169], [-5.398, 9.534, -12.888], [-0.605, 0.511, -12.858], [-7.417, 7.43, -12.932], [1.525, 2.561, -13.041], [0.702, 5.357, -12.299], [-1.282, 3.302, -12.281], [-10.327, 8.19, -12.222], [-4.555, 6.805, -12.232], [-6.831, 4.692, -12.296], [-8.19, 10.224, -12.152], [-5.258, 3.289, -10.763], [-6.196, 10.458, -10.352], [-2.689, 4.967, -10.684], [-1.788, 1.545, -10.293], [-10.388, 10.248, -10.424], [-6.413, 6.529, -10.358], [-0.079, 4.184, -9.907], [0.211, 6.398, -8.686], [-4.191, 6.232, -8.787], [-8.309, 10.359, -8.73], [-8.355, 6.271, -8.656], [0.148, 1.941, -8.607], [-8.308, 8.331, -7.285], [-4.189, 4.293, -7.23], [-4.113, 8.304, -7.347], [0.009, -0.136, -7.224], [-0.045, 4.17, -7.325], [-10.37, 8.303, -5.904], [-6.252, 4.152, -5.915], [-6.202, 8.3, -5.957], [2.043, 4.158, -5.947], [-2.082, 4.167, -5.93], [-6.231, 10.385, -4.323], [-2.077, 6.231, -4.323], [-6.231, 6.231, -4.323], [-10.385, 10.385, -4.323], [-2.077, 2.077, -4.323], [-8.308, 6.231, -2.726], [0.0, 6.231, -2.726], [-4.154, 6.231, -2.726], [-8.308, 10.385, -2.726], [0.0, 2.077, -2.726], [-8.308, 8.308, -1.363], [-4.154, 4.154, -1.363], [-4.154, 8.308, -1.363], [0.0, 0.0, -1.363], [0.0, 4.154, -1.363], [-10.385, 8.308, 0.0], [-6.231, 4.154, 0.0], [-6.231, 8.308, 0.0], [2.077, 4.154, 0.0], [-2.077, 4.154, 0.0], [-6.231, 10.385, 1.597], [-2.077, 6.231, 1.597], [-6.231, 6.231, 1.597], [-10.385, 10.385, 1.597], [-2.077, 2.077, 1.597], [-8.308, 6.231, 3.195], [0.0, 6.231, 3.195], [-4.154, 6.231, 3.195], [-8.308, 10.385, 3.195], [0.0, 2.077, 3.195], [-8.308, 8.308, 4.557], [-4.154, 4.154, 4.557], [-4.154, 8.308, 4.557], [0.0, 0.0, 4.557], [0.0, 4.154, 4.557], [-10.386, 8.316, 5.936], [-6.236, 4.147, 5.92], [-6.238, 8.325, 5.923], [2.08, 4.137, 5.939], [-2.066, 4.126, 5.928], [-6.281, 6.238, 7.488], [-2.058, 6.212, 7.495], [-6.266, 10.396, 7.529], [-2.033, 2.055, 7.537], [-10.37, 10.381, 7.556], [-4.174, 6.203, 9.033], [0.019, 6.234, 9.105], [-8.341, 6.268, 9.125], [0.03, 1.992, 9.186], [-8.306, 10.405, 9.191], [-4.231, 8.272, 10.34], [0.057, 4.13, 10.399], [-4.219, 4.172, 10.443], [-8.347, 8.341, 10.533], [-12.396, 8.262, 10.659], [-2.066, 4.278, 11.72], [-2.188, 8.308, 11.756], [-6.213, 8.241, 11.81], [2.05, 4.084, 11.908], [-10.31, 8.253, 12.11], [-2.136, 2.211, 13.298], [-4.217, 4.11, 13.293], [-5.758, 10.105, 13.547], [-6.2, 6.219, 13.46], [-2.132, 6.249, 13.499], [-0.07, 0.265, 13.646], [-10.482, 10.481, 13.793], [-7.94, 9.968, 15.181], [-9.93, 8.014, 15.183], [-4.202, 6.248, 15.285], [-6.275, 4.222, 15.285], [1.421, 4.803, 15.341], [-0.546, 2.747, 15.348], [-3.428, 3.495, 15.886], [-4.969, 9.184, 16.034], [-7.053, 7.093, 15.951], [-1.441, 5.67, 16.087], [-0.098, 0.162, 16.399], [1.984, 2.25, 16.469], [-1.604, 3.742, 16.822], [0.481, 5.829, 16.84], [-5.157, 7.269, 16.813], [-7.213, 5.202, 16.838], [-8.488, 10.676, 17.016], [-10.614, 8.572, 17.047], [-6.542, 10.766, 17.76], [-8.632, 8.699, 17.756], [-3.207, 7.403, 17.712], [-5.271, 5.322, 17.731], [-1.806, 1.878, 17.825], [0.258, 3.961, 17.835], [-2.489, 4.612, 18.666], [-5.902, 8.03, 18.715], [3.118, 3.196, 18.904], [-0.399, 6.699, 18.678], [-7.968, 5.953, 18.733], [1.031, 1.104, 18.912], [-2.319, 6.524, 19.465], [-5.726, 9.934, 19.553], [-0.932, 0.999, 19.592], [-4.394, 4.451, 19.49], [-7.81, 7.869, 19.542], [1.155, 3.07, 19.579], [-0.793, 2.943, 20.347], [-4.229, 6.366, 20.308], [-7.652, 9.79, 20.361], [1.28, 5.016, 20.347], [-6.304, 4.279, 20.311], [-9.728, 7.709, 20.361], [-1.484, 5.702, 21.32], [-4.903, 9.112, 21.373], [-0.086, 0.155, 21.419], [-3.556, 3.623, 21.328], [-6.976, 7.033, 21.362], [1.994, 2.232, 21.412], [-1.646, 3.792, 22.141], [-5.045, 7.171, 22.141], [-8.529, 10.672, 22.156], [0.424, 5.864, 22.14], [-7.123, 5.098, 22.141], [-10.606, 8.595, 22.154], [0.291, 3.929, 22.927], [-3.126, 7.331, 22.94], [-6.592, 10.811, 22.922], [-1.792, 1.856, 22.922], [-5.205, 5.253, 22.944], [-8.668, 8.732, 22.914], [-2.45, 4.581, 23.976], [-5.894, 8.017, 23.95], [3.069, 3.236, 23.959], [-0.376, 6.653, 23.979], [-7.964, 5.939, 23.957], [0.99, 1.164, 23.952], [-2.3, 6.502, 24.779], [-5.749, 9.955, 24.728], [-0.957, 1.03, 24.722], [-4.37, 4.41, 24.779], [-7.828, 7.88, 24.718], [1.126, 3.107, 24.734], [-0.776, 2.93, 25.581], [-4.226, 6.331, 25.56], [-7.691, 9.827, 25.485], [1.299, 5.01, 25.583], [-6.288, 4.264, 25.578], [-9.766, 7.751, 25.48]]}, "structure_relaxed_in_r2scan": {"lattice_angstrom": [[4.154, 4.154, 0.0], [-12.462, 8.308, 0.0], [-4.714, 4.799, 41.237]], "species": ["Pd", "Pd", "Pd", "Pd", "Pd", "Pd", "B", "B", "B", "B", "B", "B", "Pd", "Pd", "Pd", "Pd", "Pd", "Pd", "Pd", "Pd", "Pd", "Pd", "Pd", "Pd", "In", "In", "In", "In", "In", "In", "Pd", "As", "As", "As", "As", "As", "Ga", "Ga", "Ga", "Ga", "Ga", "As", "As", "As", "As", "As", "In", "In", "In", "In", "In", "As", "As", "As", "As", "As", "Ga", "Ga", "Ga", "Ga", "Ga", "As", "As", "As", "As", "As", "In", "In", "In", "In", "In", "As", "As", "As", "As", "As", "Ga", "Ga", "Ga", "Ga", "Ga", "As", "As", "As", "As", "As", "In", "In", "In", "In", "In", "As", "As", "As", "As", "As", "Ga", "Ga", "Ga", "Ga", "Ga", "As", "As", "As", "As", "As", "In", "Pd", "In", "In", "In", "Pd", "In", "Pd", "Pd", "Pd", "Pd", "Pd", "Pd", "Pd", "Pd", "Pd", "Pd", "Pd", "Pd", "B", "B", "B", "B", "B", "B", "Pd", "Pd", "Pd", "Pd", "Pd", "Pd", "Pd", "Pd", "Pd", "Pd", "Pd", "Pd", "B", "B", "B", "B", "B", "B", "Pd", "Pd", "Pd", "Pd", "Pd", "Pd", "Pd", "Pd", "Pd", "Pd", "Pd", "Pd", "B", "B", "B", "B", "B", "B", "Pd", "Pd", "Pd", "Pd", "Pd", "Pd", "Pd", "Pd", "Pd", "Pd", "Pd", "Pd", "B", "B", "B", "B", "B", "B", "Pd", "Pd", "Pd", "Pd", "Pd", "Pd"], "cartesian_positions_angstrom": [[-2.292, 2.241, -14.702], [-0.181, 4.257, -14.754], [-3.679, 7.85, -14.752], [-7.111, 11.25, -14.658], [-5.748, 5.761, -14.724], [-9.164, 9.146, -14.68], [-3.832, 5.923, -13.924], [-5.895, 3.837, -13.911], [-0.367, 2.33, -13.841], [-7.276, 9.331, -13.77], [-9.302, 7.236, -13.763], [1.707, 4.487, -13.81], [-3.969, 3.994, -13.092], [-1.888, 6.065, -13.115], [-5.407, 9.534, -12.897], [-0.62, 0.515, -12.854], [-7.41, 7.443, -12.926], [1.513, 2.59, -12.998], [0.681, 5.379, -12.278], [-1.28, 3.3, -12.258], [-10.343, 8.207, -12.245], [-4.576, 6.843, -12.255], [-6.874, 4.712, -12.308], [-8.216, 10.258, -12.2], [-5.318, 3.322, -10.725], [-6.184, 10.414, -10.389], [-2.661, 4.931, -10.634], [-1.764, 1.487, -10.292], [-10.395, 10.219, -10.404], [-6.42, 6.556, -10.365], [-0.061, 4.164, -9.879], [0.214, 6.403, -8.684], [-4.18, 6.249, -8.783], [-8.299, 10.346, -8.72], [-8.356, 6.267, -8.643], [0.148, 1.934, -8.574], [-8.306, 8.326, -7.288], [-4.182, 4.297, -7.246], [-4.111, 8.311, -7.35], [0.005, -0.154, -7.226], [-0.05, 4.179, -7.324], [-10.372, 8.303, -5.898], [-6.248, 4.153, -5.915], [-6.201, 8.301, -5.951], [2.039, 4.154, -5.941], [-2.086, 4.17, -5.925], [-6.231, 10.385, -4.323], [-2.077, 6.231, -4.323], [-6.231, 6.231, -4.323], [-10.385, 10.385, -4.323], [-2.077, 2.077, -4.323], [-8.308, 6.231, -2.726], [0.0, 6.231, -2.726], [-4.154, 6.231, -2.726], [-8.308, 10.385, -2.726], [0.0, 2.077, -2.726], [-8.308, 8.308, -1.363], [-4.154, 4.154, -1.363], [-4.154, 8.308, -1.363], [0.0, 0.0, -1.363], [0.0, 4.154, -1.363], [-10.385, 8.308, 0.0], [-6.231, 4.154, 0.0], [-6.231, 8.308, 0.0], [2.077, 4.154, 0.0], [-2.077, 4.154, 0.0], [-6.231, 10.385, 1.597], [-2.077, 6.231, 1.597], [-6.231, 6.231, 1.597], [-10.385, 10.385, 1.597], [-2.077, 2.077, 1.597], [-8.308, 6.231, 3.195], [0.0, 6.231, 3.195], [-4.154, 6.231, 3.195], [-8.308, 10.385, 3.195], [0.0, 2.077, 3.195], [-8.308, 8.308, 4.557], [-4.154, 4.154, 4.557], [-4.154, 8.308, 4.557], [0.0, 0.0, 4.557], [0.0, 4.154, 4.557], [-10.385, 8.313, 5.921], [-6.234, 4.143, 5.908], [-6.236, 8.319, 5.914], [2.078, 4.138, 5.927], [-2.066, 4.132, 5.918], [-6.27, 6.229, 7.489], [-2.052, 6.215, 7.499], [-6.259, 10.392, 7.525], [-2.034, 2.056, 7.532], [-10.363, 10.377, 7.549], [-4.168, 6.201, 9.032], [0.026, 6.229, 9.101], [-8.332, 6.262, 9.11], [0.032, 1.997, 9.161], [-8.3, 10.39, 9.17], [-4.232, 8.272, 10.339], [0.051, 4.122, 10.398], [-4.201, 4.167, 10.456], [-8.34, 8.325, 10.534], [-12.394, 8.265, 10.638], [-2.045, 4.276, 11.719], [-2.185, 8.33, 11.731], [-6.21, 8.237, 11.796], [2.061, 4.091, 11.886], [-10.316, 8.248, 12.063], [-2.192, 2.222, 13.324], [-4.294, 4.051, 13.343], [-5.701, 10.101, 13.533], [-6.282, 6.23, 13.489], [-2.165, 6.245, 13.482], [-0.142, 0.288, 13.707], [-10.452, 10.428, 13.727], [-7.874, 9.9, 15.206], [-9.884, 7.977, 15.197], [-4.207, 6.21, 15.3], [-6.261, 4.213, 15.314], [1.438, 4.796, 15.366], [-0.526, 2.735, 15.357], [-3.407, 3.498, 15.904], [-4.956, 9.184, 16.021], [-7.064, 7.091, 15.98], [-1.415, 5.681, 16.058], [-0.07, 0.159, 16.394], [2.025, 2.232, 16.393], [-1.574, 3.755, 16.802], [0.482, 5.839, 16.841], [-5.148, 7.273, 16.803], [-7.215, 5.195, 16.853], [-8.472, 10.673, 17.007], [-10.591, 8.577, 17.03], [-6.529, 10.777, 17.741], [-8.636, 8.712, 17.773], [-3.221, 7.417, 17.721], [-5.285, 5.331, 17.736], [-1.807, 1.898, 17.81], [0.265, 3.974, 17.829], [-2.527, 4.657, 18.601], [-5.921, 8.056, 18.689], [3.098, 3.22, 18.86], [-0.426, 6.725, 18.656], [-7.981, 5.974, 18.729], [1.017, 1.138, 18.863], [-2.324, 6.532, 19.481], [-5.736, 9.955, 19.557], [-0.93, 1.01, 19.591], [-4.397, 4.458, 19.502], [-7.814, 7.88, 19.565], [1.154, 3.078, 19.591], [-0.793, 2.951, 20.342], [-4.228, 6.366, 20.32], [-7.661, 9.81, 20.36], [1.291, 5.013, 20.35], [-6.294, 4.272, 20.34], [-9.742, 7.728, 20.373], [-1.469, 5.688, 21.297], [-4.892, 9.101, 21.342], [-0.08, 0.148, 21.393], [-3.543, 3.609, 21.308], [-6.978, 7.038, 21.356], [1.998, 2.232, 21.401], [-1.641, 3.789, 22.139], [-5.051, 7.181, 22.146], [-8.524, 10.675, 22.16], [0.434, 5.861, 22.14], [-7.13, 5.114, 22.154], [-10.607, 8.598, 22.16], [0.278, 3.947, 22.963], [-3.143, 7.356, 22.976], [-6.589, 10.815, 22.938], [-1.792, 1.862, 22.934], [-5.213, 5.269, 22.964], [-8.68, 8.749, 22.949], [-2.463, 4.6, 23.963], [-5.902, 8.032, 23.946], [3.08, 3.238, 23.956], [-0.386, 6.67, 23.963], [-7.97, 5.954, 23.965], [0.981, 1.175, 23.936], [-2.296, 6.511, 24.782], [-5.753, 9.968, 24.738], [-0.957, 1.036, 24.722], [-4.372, 4.418, 24.775], [-7.828, 7.888, 24.732], [1.139, 3.106, 24.734], [-0.758, 2.922, 25.615], [-4.2, 6.312, 25.617], [-7.671, 9.814, 25.544], [1.321, 4.995, 25.616], [-6.267, 4.252, 25.628], [-9.759, 7.749, 25.528]]}}], "notes_on_the_results": {"notes": ["at electron barriers under 0.17 eV the Fermi level is inside r²SCAN's own conduction band, whose electrons may hold the barrier up", "in 1 of its 3 cells the two crystals have mixed, so the interface isn't abrupt: the barrier there is that of the mixed layer found, and not of the contact's own crystal and face, and the interface energy includes the heat of that reaction, as far as this thin cell and short search let it go", "the search could add or remove atoms at the chemical potentials given, as if from a reservoir, and the interface energy includes what that gained; had the two crystals been their only source, with pure elements left over or the alloy's proportions shifted, the same cells would give 0.93 J/m², or less if those elements reacted in turn", "along (001) this ordered alloy is a stack of pure planes, and the search tried only three of each face's four endings, so which parent compound's layer meets the contact, and a surplus of up to a plane, may come from that limit or from only a slight preference", "the calculated gap is 0.2 to 0.4 eV narrower than the measured one"]}, "run_times": ["structure search with the learned potential PET-MAD, 6 runs (121 to 205 atoms): 458 to 1,126 s each on 16 vCPUs (AMD EPYC, Intel Xeon).", "r²SCAN relaxation in our DFT code, 3 runs (169 to 191 atoms): 319 to 372 s each on 16 vCPUs (AMD EPYC).", "r²SCAN single point in our DFT code (172 atoms): 673 s on 60 vCPUs (AMD EPYC).", "r²SCAN single point in our DFT code, 2 runs (169 to 191 atoms): 238 to 251 s each on 60 vCPUs (AMD EPYC)."]}